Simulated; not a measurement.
{"formula": "CoNi3Zn", "space_group": "P2_1/m", "property": "relaxed structure and formation energy", "method": {"name": "r²SCAN", "program": "dft", "known_error": "On magnetic metals in our tests, it missed measured formation enthalpies by 0.08 eV per atom and volumes by 2% on average. Its competing phases and elements may have used any of our builds. Put on one zero, their energies agreed within 0.13 meV per atom in nine of ten, but about one magnetic run in fifty ended in another state."}, "notes": ["A learned potential took the relaxation's first steps, and DFT finished it. No distortion of lower symmetry was looked for, except any that an order of spins or orbitals brings, so the crystal may be unstable against one.", "The hull is built from a list of measured and predicted phases of these elements, in the same method. Most of those were relaxed by a learned potential and then loosely by DFT, which in a few left the potential's cell as it was.", "In our tests the cohesive energies of 22 transition metals missed by 0.4 eV per atom on average, and a compound carries its elements' errors in proportion.", "The states at the Fermi level are averaged over about 0.1 eV.", "A label such as Ni1 counts that element's sites, in the structure's order.", "The formation energy is relative to ferromagnetic fcc Co (lower in r²SCAN than its usual form), ferromagnetic fcc Ni and hcp Zn.", "Our list of phases has no other structure of this formula, so none was compared.", "r²SCAN puts the magnetic metals Cr, Fe and Co too low in energy beside many of their compounds, so one that has been made can seem unstable, most of all where that element is among its competing phases. In our tests, the formation energies of CoSb, Co₂P, Zr₂Co, HfCo₂, FeGe, FeSi and Cr₃Si lay about 0.1 to 0.2 eV per atom above measured ones, but those of Pt's alloys with Cr or Fe (CrPt₃, FePt, FePt₃ and Fe₃Pt) lay about as far below.", "r²SCAN can give a metal moments that are too large, or that the real one lacks, and can choose the wrong order."], "structure": {"cell": {"a": 4.359, "b": 4.071, "c": 6.531, "beta": 108.35}, "sites": [["Co", "2e", 0.1325, 0.25, 0.089], ["Ni", "2e", 0.3366, 0.25, 0.4928], ["Ni", "2e", 0.5358, 0.25, 0.8975], ["Ni", "2e", 0.9286, 0.25, 0.7004], ["Zn", "2e", 0.7402, 0.25, 0.3005]], "relaxed_in": "r²SCAN", "before_relaxation": {"source": "a calculated one from the Alexandria database", "space_group": "P2_1/m", "cell": {"a": 4.37, "b": 4.11, "c": 6.681, "beta": 108.79}, "sites": [["Co", "2e", 0.1274, 0.25, 0.0931], ["Ni", "2e", 0.3323, 0.25, 0.495], ["Ni", "2e", 0.5356, 0.25, 0.9025], ["Ni", "2e", 0.9286, 0.25, 0.7063], ["Zn", "2e", 0.7345, 0.25, 0.3033]]}}, "values": {"formation_energy_eV_per_atom": -0.037, "energy_above_hull_meV_per_atom": 74, "cohesive_energy_eV_per_atom": 4.07, "band_gap_eV": 0.0, "states_at_fermi_level_per_eV_per_atom": 0.91, "unenhanced_sommerfeld_coefficient_mJ_per_K2_per_mol_of_atoms": 2.14, "density_g_per_cm3": 9.07, "volume_Å3_per_atom": 11.0, "magnetic_order": "ferromagnetic", "kind_of_order_is_decided_in_this_method": true, "net_moment_μB_per_formula_unit": 3.27, "dimensions_of_bonding": 3, "is_polar": false, "nearest_neighbours_Å": {"Co–Ni": 2.41, "Ni–Ni": 2.44, "Ni–Zn": 2.46}, "neighbours": {"Co": "8 Ni at 2.41 to 2.52 Å, 2 Co at 2.45 Å and 2 Zn at 2.51 and 2.57 Å [anticuboctahedron]", "Ni1": "4 Zn (1 at 2.46, 1 at 2.51 and 2 at 2.52 Å), 7 Ni at 2.47 to 2.55 Å and 1 Co at 2.50 Å [anticuboctahedron]", "Ni2": "5 Ni (1 at 2.44, 3 at 2.51 and 1 at 2.55 Å), 4 Co (1 at 2.46, 2 at 2.48 and 1 at 2.51 Å) and 3 Zn (1 at 2.50 and 2 at 2.51 Å) [anticuboctahedron]", "Ni3": "3 Co (1 at 2.41 and 2 at 2.52 Å), 6 Ni at 2.44 to 2.55 Å and 3 Zn (1 at 2.48 and 2 at 2.50 Å) [anticuboctahedron]", "Zn": "10 Ni at 2.46 to 2.52 Å and 2 Co at 2.51 and 2.57 Å [anticuboctahedron]"}, "shortest_distances_of_other_pairs_Å": {"Zn–Zn": 3.51}, "lowest_mixture_of_other_formulas": [{"formula": "NiZn", "space_group": "P4/mmm", "share_of_atoms": 0.4, "formation_energy_eV_per_atom": -0.254, "structure_is_from": "the Materials Project"}, {"formula": "CoNi", "space_group": "Pmma", "share_of_atoms": 0.343, "formation_energy_eV_per_atom": -0.024, "structure_is_from": "our own calculations"}, {"formula": "CoNi8", "space_group": "I4/mmm", "share_of_atoms": 0.257, "formation_energy_eV_per_atom": -0.007, "structure_is_from": "Alexandria"}], "energy_above_that_mixture_meV_per_atom": 74}, "run_times": {"relaxation_and_ground_state": ["The learned potential PET-OMat, first guess at the structure, which DFT may not use (10 atoms): 11 s on 4 vCPUs (Intel Xeon).", "r²SCAN single point, 2 runs (10 atoms): 18 s (90 k-points, spin-polarised) and 20 s (400 k-points, light settings) on 4 vCPUs (Intel Xeon).", "r²SCAN single point, 22 runs (spin-polarised): from 9 s (10 atoms, 400 k-points, light settings) to 67 s (40 atoms, 120 k-points, light settings) on 16 vCPUs, summing to 8.7 min.", "r²SCAN relaxation, 4 runs (spin-polarised): from 25 s (10 atoms, 324 k-points, 7 steps) to 35 s (10 atoms, 324 k-points, 6 steps) on 16 vCPUs (AMD EPYC), summing to 2.1 min.", "r²SCAN single point with band energies, 2 runs (10 atoms, 768 k-points, spin-polarised): 34 s (bands at 284 k-points) and 42 s (bands at 283 k-points) on 16 vCPUs (AMD EPYC).", "Together these used 3.3 vCPU-hours."]}}